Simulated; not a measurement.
{"formula": "Ca2AgN", "space_group": "R3m", "property": "plasma frequency and Fermi velocity", "method": {"name": "r²SCAN", "program": "The DFT code and BoltzTraP2 26.3.1", "known_error": "In our tests on 28 metals, its plasma frequencies missed the measured ones by 13% in the median and were mostly too high, most of all in the magnets Fe and FeSn, at 1.7 and 2.6 times the measured."}, "notes": ["BoltzTraP2 interpolated the bands from 5880 irreducible k-points. The sums over the Fermi surface are at 300 K, without spin–orbit coupling. The plasma frequency is Drude's, unscreened. All electrons are taken to have one mean free path λ, which isn't calculated. Correlations that make electrons heavier are left out."], "caution": "Some of these results are doubtful; see the notes after them.", "structure": {"cell": {"a": 3.597, "c": 21.993}, "sites": [["Ca", "3a", 0, 0, 0], ["Ca", "3a", 0, 0, 0.2203], ["Ag", "3a", 0, 0, 0.4437], ["N", "3a", 0, 0, 0.6092]], "relaxed_in": "r²SCAN", "starting_structure": "a calculated one from the Alexandria database"}, "values": {"plasma_frequency_eV": 1.37, "rms_fermi_velocity_1e5_m_per_s": 3.9, "resistivity_times_mean_free_path_1e-16_ohm_m2": 113, "lowest_plasma_frequency_eV": 1.08, "highest_plasma_frequency_eV": 1.49, "resistivity_times_mean_free_path_along_best_axis_1e-16_ohm_m2": 89.2, "resistivity_times_mean_free_path_along_worst_axis_1e-16_ohm_m2": 242}, "ground_state": {"method": "r²SCAN", "program": "dft", "energy_above_hull_meV_per_atom": 53, "magnetic_order": "none"}, "notes_on_the_results": {"notes": ["The plasma frequency is 1.49 eV in the ab plane and 1.08 along c, with a root mean square of 1.37. On their own k-mesh, these sums have 0.096 states per eV and atom at the Fermi level.", "The resistivity times λ is 89.2 × 10⁻¹⁶ Ω m² in the ab plane and 242 along c, with a harmonic mean of 113.", "In this method it has few carriers, whose number rests on a slight overlap of the bands, so these figures are only rough.", "The remaining notes are on the crystal's structure and ground state.", "The crystal lies 53 meV per atom above another structure of this formula, one built by analogy with a form of Ca₂AuN, in space group Cmcm.", "The ground state's bands, in r²SCAN, touch or overlap only slightly, and that functional can close a real gap."]}, "run_times": {"this_property": ["r²SCAN single point with band energies, 6 runs (4 atoms, 578 k-points): from 14 s (bands at 132 k-points) to 33 s (bands at 320 k-points) on 4 vCPUs, summing to 2.1 min.", "r²SCAN single point with band energies, 4 runs (4 atoms, 578 k-points): from 17 s (bands at 728 k-points) to 38 s (bands at 2,940 k-points) on 16 vCPUs (Intel Xeon), summing to 97 s.", "BoltzTraP2, band interpolation and Boltzmann transport, 4 runs (4 atoms, 2 bands): from 7 s (132 irreducible k-points) to 31 s (2,128 irreducible k-points) on 4 vCPUs (AMD EPYC), summing to 56 s.", "BoltzTraP2, band interpolation and Boltzmann transport (4 atoms, 2 bands, 5,880 irreducible k-points): 2.1 min on 32 vCPUs (Intel Xeon).", "Together these used 1.8 vCPU-hours."]}}